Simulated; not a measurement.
{"material": "amorphous SiO₂/largely crystalline HfO₂ with an oxide layer of 75% Zr and 25% Ta", "family": "dipole layers between amorphous silica and largely crystalline hafnia", "design": {"dopant": "Zr", "codopant": "Ta", "share": 25}, "added_cations_1e14_per_cm2": {"Ta": 1.81, "Zr": 5.44}, "method": "Learned potentials made this structure. NEP89 quenched the two films, and PET-MAD relaxed them, and then, with every mass set to 25 u, melted the middle of the stack at 5000 K, held it at 3200 K for 4.5 ps, cooled it to 1400 K in 9 ps and then to 100 K, and relaxed it. r²SCAN at 500 eV (PAW, Γ point, dipole correction) then relaxed it for up to 12 steps, towards 0.12 eV/Å. Atoms tagged 0 stayed where the potentials put them, and those tagged 2 moved as one body. The undoped stacks' and crystalline oxides' values were calculated beforehand in the DFT code, with the same PAW files. A threshold shift is the vacuum step of a blank, which is the same stack with a layer of HfO₂, less this stack's.", "check_against_measurements": "This method missed its check: for six elements, differences between mean shifts were 0.32 V off, where 0.25 was allowed and predicting no change gives 0.44. That supports a large change's direction, and not its size. The other quantities are unchecked. No measured shift was compared for Zr.", "limits": "There is no silicon channel, gate metal or fixed charge, and the layer was put at the interface by hand. The potentials have no explicit long-range electrostatics. PET-MAD's energies favour large dipoles more than r²SCAN's do, so it probably exaggerates differences between layers. The slab's free faces can set its gap. The melt's height is fixed by an assumed volume for each oxide, which the added thickness mostly repeats.", "note": "This is one small glass. Its step scatters from glass to glass by 0.6 to 1.2 V, depending on the layer, so only the mean of many is a prediction. A state's shares are as the DFT code divides it among the atoms, and another division would give other shares.", "zero_of_the_shifts": "The blank only adds HfO₂ to HfO₂, which should shift nothing, yet its vacuum step lies 0.26 ± 0.05 V from that of the stack with no layer, for an unknown cause. So the zero of these shifts is unsure by about that much, and those from the blank were mostly more negative than the measured ones. This layer's mean shift is negative from the blank and positive from the stack with no layer, so the calculation doesn't show which way it moves a threshold.", "threshold_shift_of_all_cells_V": {"mean": -0.126, "standard_error": 0.059, "cells": 127, "mean_from_the_stack_with_no_layer": 0.139}, "r2SCAN": {"vacuum_step_hafnia_less_silica_eV": -0.006, "slab_gap_eV": 2.6, "highest_filled_state_shares": {"O": 0.96, "Si": 0.0, "Hf": 0.04, "Ta": 0.0, "Zr": 0.0}, "lowest_empty_state_shares": {"O": 0.51, "Si": 0.48, "Hf": 0.0, "Ta": 0.0, "Zr": 0.0}, "threshold_shift_V": -1.674, "largest_force_left_eV_per_angstrom": 0.043, "dopants": {"Ta": {"effective_coordination_number": 4.82, "oxygen_bond_angstrom": 1.922, "share_of_its_oxygens_on_Si": 0.1, "share_of_its_oxygens_on_Hf": 0.6}, "Zr": {"effective_coordination_number": 5.16, "oxygen_bond_angstrom": 2.068, "share_of_its_oxygens_on_Si": 0.46, "share_of_its_oxygens_on_Hf": 0.5}}, "Si_O_Si_bridges": 40, "oxygens_on_one_Si": 15, "O_O_bonds": 0}, "structure_from_the_learned_potentials": {"cell_angstrom": [10.5, 10.5, 30.0], "elements": "O O Si O O Si O Si Si O O O Si O O O O O O O O O O Si O O O O O Si Si O Si Si O O O O Si O O O O Si Si O Si Si Si O O Si Si O Si O O O Si O O O Si O Si O O Si O O O Si O O Hf O O O Hf O Hf O O O O O O Hf O O Hf O O O O O Hf O Hf O Hf O Hf O Hf Hf O Hf Hf Hf O Hf O O Hf O O Hf O Hf O Hf O O O O O O O O Hf Hf O Hf O O O O Hf O Hf O O O O O Ta Zr O O O Zr Ta O O Zr Zr Zr O O O O O O O Zr O O O", "tags": "1011100100000111101111000110011001011110001000101000001011010010000110101212212112111221121111211222112222122221212121221122122111121112222112121111111111111111111111111", "positions_angstrom": [[6.922, 7.279, 11.579], [4.267, 9.809, 9.048], [2.605, 9.879, 12.718], [2.687, 10.214, 17.193], [1.963, 0.766, 13.105], [1.011, 0.326, 7.001], [6.202, 9.382, 7.127], [8.144, 0.334, 12.435], [4.406, 6.244, 7.469], [1.91, 1.123, 5.899], [3.037, 5.492, 7.86], [6.726, 3.792, 5.44], [10.164, 8.204, 6.888], [1.192, 6.457, 10.14], [5.671, 5.878, 16.209], [6.322, 7.514, 14.13], [8.645, 3.924, 11.561], [7.624, 4.59, 7.858], [1.808, 8.616, 13.333], [7.15, 10.311, 13.59], [4.988, 3.207, 15.755], [2.331, 9.807, 10.976], [8.337, 10.475, 8.118], [10.288, 6.881, 9.429], [7.386, 8.302, 9.166], [1.892, 3.93, 9.569], [8.303, 9.585, 11.344], [5.408, 3.419, 7.721], [9.9, 5.67, 8.423], [1.712, 7.12, 13.968], [6.675, 6.471, 12.955], [10.489, 1.35, 7.706], [3.357, 1.663, 6.426], [1.77, 5.036, 10.747], [8.288, 2.269, 6.786], [0.853, 4.352, 11.829], [3.258, 5.333, 11.33], [3.578, 3.79, 13.52], [7.951, 8.162, 10.698], [9.252, 4.658, 5.936], [2.946, 2.609, 7.707], [0.332, 9.541, 6.275], [0.404, 6.415, 13.444], [2.288, 4.052, 8.035], [7.985, 3.82, 6.468], [8.599, 2.178, 9.422], [7.833, 2.846, 10.717], [4.647, 9.438, 7.507], [2.764, 9.983, 9.51], [0.233, 6.815, 6.253], [1.908, 10.267, 8.225], [6.268, 4.406, 8.711], [8.918, 1.454, 8.024], [4.84, 5.424, 6.104], [3.52, 3.395, 15.102], [10.433, 8.205, 8.502], [3.197, 6.417, 13.723], [6.515, 3.658, 10.106], [7.622, 9.087, 7.781], [9.256, 7.192, 10.611], [4.16, 0.255, 6.654], [5.475, 5.844, 8.678], [0.501, 6.94, 16.812], [4.175, 7.852, 7.26], [10.364, 5.351, 6.891], [8.543, 8.26, 6.728], [1.026, 4.237, 7.034], [3.873, 5.222, 12.817], [5.467, 5.437, 12.724], [4.233, 2.712, 5.51], [7.416, 1.567, 11.63], [5.255, 3.833, 6.125], [0.139, 0.393, 15.855], [6.566, 0.839, 24.5], [3.966, 2.502, 20.177], [6.57, 4.338, 24.51], [1.315, 0.837, 24.501], [4.201, 9.756, 19.609], [2.611, 9.579, 24.132], [7.869, 8.322, 20.326], [7.679, 6.168, 20.418], [9.336, 2.587, 22.741], [5.477, 1.191, 20.848], [5.775, 0.001, 16.07], [1.133, 1.674, 18.332], [9.008, 7.839, 24.553], [6.614, 6.085, 22.548], [0.746, 2.439, 20.299], [4.27, 7.616, 18.145], [6.611, 9.589, 22.543], [0.697, 6.15, 20.103], [10.404, 0.756, 21.017], [2.616, 7.304, 20.342], [4.178, 9.754, 12.969], [6.616, 2.595, 22.546], [2.56, 1.146, 20.668], [7.667, 6.459, 15.759], [1.363, 6.083, 22.548], [2.613, 2.583, 24.134], [6.567, 7.84, 24.502], [6.244, 9.634, 20.377], [7.847, 4.3, 21.01], [7.863, 9.585, 24.127], [4.083, 9.581, 22.741], [10.449, 0.837, 23.027], [7.864, 2.585, 24.131], [0.061, 3.711, 17.198], [7.864, 6.086, 24.133], [2.612, 6.081, 24.136], [10.448, 7.836, 23.027], [3.756, 7.833, 24.558], [4.526, 9.542, 17.503], [3.761, 4.331, 24.56], [7.711, 8.404, 16.185], [5.197, 7.833, 23.03], [1.256, 6.084, 18.01], [4.086, 6.083, 22.748], [5.629, 4.083, 17.468], [1.315, 7.833, 24.503], [10.452, 4.336, 23.031], [4.274, 8.424, 15.745], [2.524, 9.457, 20.624], [9.008, 0.833, 24.552], [9.335, 9.587, 22.735], [4.686, 4.334, 20.838], [3.756, 0.828, 24.554], [1.366, 2.593, 22.547], [9.638, 6.372, 16.18], [0.22, 4.352, 20.956], [5.361, 7.754, 20.925], [4.369, 6.262, 19.854], [5.202, 4.335, 23.035], [6.458, 9.865, 18.383], [7.474, 2.453, 20.528], [8.381, 1.731, 16.598], [4.088, 2.586, 22.747], [1.362, 9.584, 22.544], [9.011, 4.334, 24.554], [5.197, 0.833, 23.028], [6.271, 5.806, 19.099], [9.478, 9.602, 20.203], [1.319, 4.336, 24.509], [9.306, 10.199, 18.275], [9.336, 6.086, 22.744], [7.962, 5.776, 13.732], [6.845, 2.905, 18.667], [8.826, 3.195, 17.607], [7.76, 10.246, 16.906], [10.492, 7.876, 20.962], [0.4, 8.486, 17.202], [2.23, 3.707, 19.608], [9.808, 4.731, 13.008], [0.866, 10.348, 17.522], [4.129, 2.59, 18.22], [9.57, 0.761, 13.049], [0.502, 1.515, 14.269], [2.116, 3.529, 17.563], [3.796, 6.557, 16.479], [2.357, 2.334, 15.537], [3.926, 5.132, 18.122], [7.699, 4.572, 16.854], [10.219, 3.328, 14.249], [1.714, 7.073, 15.624], [2.865, 4.688, 15.923], [7.896, 0.414, 20.561], [5.567, 9.395, 14.386], [1.049, 9.624, 19.409], [9.348, 6.092, 19.388], [9.288, 2.614, 19.412]]}, "structure_after_r2SCAN": {"cell_angstrom": [10.5, 10.5, 30.0], "elements": "O O Si O O Si O Si Si O O O Si O O O O O O O O O O Si O O O O O Si Si O Si Si O O O O Si O O O O Si Si O Si Si Si O O Si Si O Si O O O Si O O O Si O Si O O Si O O O Si O O Hf O O O Hf O Hf O O O O O O Hf O O Hf O O O O O Hf O Hf O Hf O Hf O Hf Hf O Hf Hf Hf O Hf O O Hf O O Hf O Hf O Hf O O O O O O O O Hf Hf O Hf O O O O Hf O Hf O O O O O Ta Zr O O O Zr Ta O O Zr Zr Zr O O O O O O O Zr O O O", "tags": "1011100100000111101111000110011001011110001000101000001011010010000110101212212112111221121111211222112222122221212121221122122111121112222112121111111111111111111111111", "positions_angstrom": [[6.83, 7.212, 11.485], [4.267, 9.809, 9.048], [2.493, 10.059, 12.701], [2.236, 10.59, 17.052], [1.865, 0.93, 13.165], [1.011, 0.326, 7.001], [6.202, 9.382, 7.127], [8.047, 0.348, 12.432], [4.406, 6.244, 7.469], [1.91, 1.123, 5.899], [3.037, 5.492, 7.86], [6.726, 3.792, 5.44], [10.164, 8.204, 6.888], [1.194, 6.483, 10.102], [5.242, 6.208, 16.152], [6.097, 7.631, 13.999], [8.534, 3.92, 11.545], [7.624, 4.59, 7.858], [1.634, 8.788, 13.202], [7.059, 10.419, 13.626], [4.652, 3.505, 15.776], [2.288, 10.037, 10.964], [8.337, 10.475, 8.118], [10.288, 6.881, 9.429], [7.386, 8.302, 9.166], [1.854, 3.929, 9.559], [8.204, 9.534, 11.411], [5.408, 3.419, 7.721], [9.9, 5.67, 8.423], [1.472, 7.314, 13.855], [6.484, 6.519, 12.9], [10.489, 1.35, 7.706], [3.357, 1.663, 6.426], [1.679, 5.038, 10.732], [8.288, 2.269, 6.786], [0.687, 4.428, 11.786], [3.15, 5.365, 11.309], [3.287, 3.938, 13.533], [7.906, 8.131, 10.706], [9.252, 4.658, 5.936], [2.946, 2.609, 7.707], [0.332, 9.541, 6.275], [0.193, 6.586, 13.294], [2.288, 4.052, 8.035], [7.985, 3.82, 6.468], [8.599, 2.178, 9.422], [7.775, 2.814, 10.699], [4.647, 9.438, 7.507], [2.775, 10.064, 9.515], [0.233, 6.815, 6.253], [1.908, 10.267, 8.225], [6.268, 4.406, 8.711], [8.918, 1.454, 8.024], [4.84, 5.424, 6.104], [3.183, 3.632, 15.13], [10.433, 8.205, 8.502], [2.95, 6.575, 13.664], [6.469, 3.632, 10.086], [7.622, 9.087, 7.781], [9.229, 7.178, 10.599], [4.16, 0.255, 6.654], [5.475, 5.844, 8.678], [0.117, 7.287, 16.693], [4.175, 7.852, 7.26], [10.364, 5.351, 6.891], [8.543, 8.26, 6.728], [1.026, 4.237, 7.034], [3.66, 5.34, 12.832], [5.258, 5.505, 12.738], [4.233, 2.712, 5.51], [7.308, 1.524, 11.55], [5.255, 3.833, 6.125], [-0.33, 0.719, 15.805], [5.968, 1.274, 24.406], [3.434, 2.922, 20.122], [5.971, 4.774, 24.415], [0.717, 1.272, 24.406], [3.672, 10.195, 19.464], [2.012, 10.015, 24.037], [7.314, 8.739, 20.262], [7.204, 6.583, 20.351], [8.738, 3.022, 22.646], [4.926, 1.603, 20.767], [5.37, 0.34, 15.935], [0.655, 2.038, 18.264], [8.409, 8.274, 24.458], [6.016, 6.521, 22.454], [0.225, 2.848, 20.238], [3.792, 8.011, 18.06], [6.013, 10.024, 22.448], [0.179, 6.56, 20.015], [9.86, 1.174, 20.928], [2.062, 7.711, 20.226], [4.065, 9.891, 12.918], [6.017, 3.031, 22.452], [2.031, 1.553, 20.622], [7.272, 6.76, 15.69], [0.765, 6.518, 22.454], [2.015, 3.018, 24.04], [5.969, 8.275, 24.407], [5.702, 10.07, 20.278], [7.361, 4.726, 20.968], [7.264, 10.021, 24.032], [3.485, 10.017, 22.646], [9.851, 1.272, 22.932], [7.265, 3.02, 24.036], [-0.43, 4.051, 17.108], [7.265, 6.521, 24.039], [2.013, 6.516, 24.041], [9.85, 8.271, 22.933], [3.158, 8.268, 24.464], [4.073, 9.912, 17.374], [3.163, 4.766, 24.466], [7.123, 8.733, 16.075], [4.599, 8.268, 22.936], [0.8, 6.372, 17.886], [3.487, 6.519, 22.653], [5.165, 4.474, 17.47], [0.716, 8.268, 24.409], [9.854, 4.772, 22.936], [3.939, 8.718, 15.638], [2.043, 9.893, 20.562], [8.409, 1.269, 24.457], [8.736, 10.022, 22.64], [4.153, 4.76, 20.76], [3.157, 1.263, 24.459], [0.767, 3.028, 22.453], [9.248, 6.776, 16.03], [-0.308, 4.78, 20.861], [4.757, 8.228, 20.84], [3.851, 6.699, 19.783], [4.604, 4.771, 22.94], [5.972, 10.267, 18.283], [6.97, 2.873, 20.498], [7.868, 2.095, 16.55], [3.489, 3.021, 22.652], [0.763, 10.019, 22.45], [8.412, 4.769, 24.46], [4.598, 1.269, 22.934], [5.773, 6.23, 19.059], [8.943, 10.006, 20.136], [0.72, 4.771, 24.414], [8.833, 10.514, 18.184], [8.737, 6.521, 22.65], [7.742, 5.856, 13.716], [6.366, 3.314, 18.646], [8.348, 3.549, 17.56], [7.317, 10.609, 16.823], [9.914, 8.272, 20.87], [0.048, 8.816, 17.131], [1.711, 4.107, 19.539], [9.611, 4.878, 12.955], [0.436, 10.71, 17.48], [3.624, 3.0, 18.176], [9.476, 0.858, 12.954], [0.318, 1.704, 14.236], [1.616, 3.929, 17.509], [3.389, 6.888, 16.418], [1.991, 2.602, 15.547], [3.45, 5.527, 18.074], [7.269, 4.964, 16.834], [10.009, 3.512, 14.215], [1.359, 7.365, 15.509], [2.503, 4.963, 15.862], [7.366, 0.831, 20.474], [5.404, 9.551, 14.388], [0.556, 10.03, 19.36], [8.842, 6.506, 19.259], [8.791, 3.004, 19.365]]}, "run_times": ["melt and quench of 2 cells with the learned potential PET-MAD, 64 runs (169 atoms): 3,575 to 5,745 s each on 4 vCPUs (AMD EPYC).", "r²SCAN relaxation, 128 runs (169 atoms): 101 to 1,097 s each on 16 vCPUs (AMD EPYC, Intel Xeon).", "HSE06 single point, 4 runs (169 atoms): 649 to 826 s each on 16 vCPUs (AMD EPYC, Intel Xeon)."]}